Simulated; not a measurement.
{"formula": "Ca3Au8Sb3", "space_group": "C2/m", "property": "plasma frequency and Fermi velocity", "method": {"name": "r²SCAN", "program": "The DFT code and BoltzTraP2 26.3.1", "known_error": "In our tests on 28 metals, its plasma frequencies missed the measured ones by 13% in the median and were mostly too high, most of all in the magnets Fe and FeSn, at 1.7 and 2.6 times the measured."}, "notes": ["BoltzTraP2 interpolated the bands from 3958 irreducible k-points. The sums over the Fermi surface are at 300 K, without spin–orbit coupling. The plasma frequency is Drude's, unscreened. All electrons are taken to have one mean free path λ, which isn't calculated. Correlations that make electrons heavier are left out."], "values": {"plasma_frequency_eV": 3.44, "rms_fermi_velocity_1e5_m_per_s": 5.97, "resistivity_times_mean_free_path_1e-16_ohm_m2": 26.0, "lowest_plasma_frequency_eV": 2.59, "highest_plasma_frequency_eV": 4.07, "resistivity_times_mean_free_path_along_best_axis_1e-16_ohm_m2": 18.1, "resistivity_times_mean_free_path_along_worst_axis_1e-16_ohm_m2": 45.7}, "structure": {"cell": {"a": 16.634, "b": 4.636, "c": 9.776, "beta": 123.72}, "sites": [["Ca", "2a", 0, 0, 0], ["Ca", "4i", 0.3023, 0, 0.2809], ["Au", "4i", 0.1302, 0, 0.8534], ["Au", "4i", 0.1404, 0, 0.4232], ["Au", "4i", 0.3376, 0, 0.9768], ["Au", "4i", 0.4997, 0, 0.3071], ["Sb", "2c", 0, 0, 0.5], ["Sb", "4i", 0.334, 0, 0.7026]], "relaxed_in": "r²SCAN", "starting_structure": "a calculated one from the Alexandria database"}, "ground_state": {"method": "r²SCAN", "program": "dft", "energy_above_hull_meV_per_atom": 58, "magnetic_order": "none"}, "notes_on_the_results": {"notes": ["The plasma frequency is 4.07 eV along b, 3.51 at 5° from c and 2.59 at 5° from the normal to the bc plane, with a root mean square of 3.44. On their own k-mesh, these sums have 0.29 states per eV and atom at the Fermi level.", "The resistivity times λ is 18.1 × 10⁻¹⁶ Ω m² along b, 26.2 at 3° from c and 45.7 at 3° from the normal to the bc plane, with a harmonic mean of 26.0."]}, "run_times": {"this_property": ["r²SCAN single point with band energies, 14 runs (14 atoms, 144 k-points): from 47 s (bands at 184 k-points) to 1.9 min (bands at 792 k-points) on 16 vCPUs (Intel Xeon), summing to 18 min.", "BoltzTraP2, band interpolation and Boltzmann transport, 4 runs (14 atoms, 6 bands): from 4 s (72 irreducible k-points) to 11 s (1,440 irreducible k-points) on 4 vCPUs (AMD EPYC), summing to 25 s.", "BoltzTraP2, band interpolation and Boltzmann transport (14 atoms, 6 bands, 3,958 irreducible k-points): 38 s on 32 vCPUs (Intel Xeon).", "Together these used 5.1 vCPU-hours."]}}